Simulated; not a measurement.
{"formula": "Y3ZnC", "space_group": "Pm-3m", "property": "magnetic ground state among collinear orders", "method": {"name": "r²SCAN", "program": "dft", "known_error": "On metals with no moment on V to Ni or in an f shell in our tests, it told rightly whether a magnet has a net moment or is an antiferromagnet in 4 of 7, gave moments to 7 of 18 that have no magnetic order, and made weak magnets' moments several times too large. Its competing phases and elements may have used any of our builds. Put on one zero, their energies agreed within 0.13 meV per atom in nine of ten, but about one magnetic run in fifty ended in another state."}, "notes": ["The moments are spins alone, and a site's is that within a sphere whose radius is about 0.4 of its atom's shortest bond.", "r²SCAN can give a metal moments that are too large, or that the real one lacks, and can choose the wrong order."], "caution": "Some of these results are doubtful; see the notes after them.", "structure": {"cell": {"a": 4.884}, "sites": [["Y", "3c", 0, 0.5, 0.5], ["Zn", "1a", 0, 0, 0], ["C", "1b", 0.5, 0.5, 0.5]], "relaxed_in": "r²SCAN", "starting_structure": "a calculated one from the Alexandria database"}, "values": {"magnetic_order": "ferromagnetic", "kind_of_order_is_decided_in_this_method": true, "net_moment_μB_per_formula_unit": 1.03, "magnetisation_T": 0.1, "site_moments_μB": {"Y": 0.06, "Zn": 0.23, "C": -0.04}, "spin_polarisation_at_fermi_level_percent": -77, "list_of_orders": [{"order": "parallel spins", "energy_meV_per_magnetic_atom": 0}, {"order": "no moments", "energy_meV_per_magnetic_atom": 72}]}, "ground_state": {"method": "r²SCAN", "program": "dft", "energy_above_hull_meV_per_atom": 59}, "notes_on_the_results": {"notes": ["By their coarse meshes of k-points, the list's energies can be several meV off.", "The polarisation is averaged over about 0.1 eV, and is negative since it favours the minority spin.", "This is the lowest state found from six collinear starts. The list's distances and energies, per Zn, are from rougher runs with fewer k-points, on the structure relaxed from parallel spins. With the full k-points, and relaxed only where that promised a gain, the best other state lies 69 meV per Zn higher. Most of the moment lies outside the spheres of the atoms that count as magnetic, so these energies aren't couplings between those atoms' spins."]}}